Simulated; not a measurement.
{"formula": "RbLiFe2I8", "space_group": "P-3", "property": "magnetic ground state among collinear orders", "method": {"name": "r²SCAN+U+rVV10 (U = 2.5 eV on Fe)", "program": "dft", "known_error": "On oxides and halides with a U in our tests, it told rightly whether a magnet has a net moment or is an antiferromagnet in 158 of 184, missed measured ordered moments by 0.3 μB on average, and gave an order to 10 of 11 that really have none. Its competing phases and elements may have used any of our builds. Put on one zero, their energies agreed within 0.13 meV per atom in nine of ten, but about one magnetic run in fifty ended in another state."}, "notes": ["The moments are spins alone, and a site's is that within a sphere whose radius is about 0.4 of its atom's shortest bond.", "A label such as I1 counts that element's sites, in the structure's order.", "The values with spin–orbit coupling rest on a further run, with no atom moved and the spins started along c. All the others leave it out.", "In our tests on five chlorides and bromides, the gap in r²SCAN with a U was up to 1.5 eV too narrow.", "With spin–orbit coupling a gap in r²SCAN+U+rVV10 is usually too narrow, so it needn't be nearer the real one than the gap without."], "caution": "Some of these results are doubtful; see the notes after them.", "values": {"magnetic_order": "antiferromagnetic", "kind_of_order_is_decided_in_this_method": true, "net_moment_μB_per_formula_unit": 0.0, "site_moments_μB": {"Fe": [3.82, -3.82], "I1": [0.13, -0.13], "I2": [0.11, -0.11]}, "with_spin_orbit": {"sizes_of_spin_moments_μB": {"Fe": 3.8}}, "without_it_on_the_same_k_points": {"sizes_of_spin_moments_μB": {"Fe": 3.82}}, "list_of_orders": [{"order": "the ground state's order (spins opposed in 2/3 of the Fe–Fe pairs at 6.56 Å and 2/3 at 6.63 Å)", "energy_meV_per_magnetic_atom": -16.0}, {"order": "spins opposed in 1/3 of the Fe–Fe pairs at 6.56 Å and 2/3 at 6.63 Å", "energy_meV_per_magnetic_atom": -14.9}, {"order": "spins opposed in 2/3 of the Fe–Fe pairs at 6.56 Å and 1/3 at 6.63 Å", "energy_meV_per_magnetic_atom": -14.0}, {"order": "spins opposed in 1/3 of the Fe–Fe pairs at 6.56 Å and 1/3 at 6.63 Å", "energy_meV_per_magnetic_atom": -12.8}, {"order": "spins opposed in all of the Fe–Fe pairs at 6.56 Å and all at 6.63 Å", "energy_meV_per_magnetic_atom": -10.7}, {"order": "parallel spins", "energy_meV_per_magnetic_atom": 0}]}, "structure": {"cell": {"a": 7.204, "c": 10.218}, "sites": [["Rb", "1a", 0, 0, 0], ["Li", "1b", 0, 0, 0.5], ["Fe", "2d", "1/3", "2/3", 0.252], ["I", "2d", "1/3", "2/3", 0.0024], ["I", "6g", -0.0057, 0.3267, 0.3269]], "relaxed_in": "r²SCAN+U+rVV10 (U = 2.5 eV on Fe)", "starting_structure": "a calculated one from the Alexandria database"}, "ground_state": {"method": "r²SCAN+U+rVV10", "program": "dft", "energy_above_hull_meV_per_atom": 55}, "notes_on_the_results": {"notes": ["By their coarse meshes of k-points, the list's energies can be several meV off.", "Spins are opposed in 2/3 of the Fe–Fe pairs at 6.56 Å and in 2/3 at 6.62 Å. The spins form alternating (110) layers, 3.6 Å apart. With its spins parallel, the net moment is 10.00 μB per formula unit, which counts the spin outside the spheres too.", "This is the lowest state found from nine collinear starts. The list's distances and energies, per Fe, are from rougher runs with fewer k-points, on the structure relaxed from parallel spins. With the two compared states relaxed and with the full k-points, this state lies 15.4 meV per Fe below parallel spins. The list leaves out further states, from −8.0 up.", "In its magnetic order, a distortion shifts atoms by up to 0.01 Å, which is averaged out in the structure that is given.", "The ground state's band edges weren't searched for again with spin–orbit coupling, so its gap with that may be too wide."]}}